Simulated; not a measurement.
{"formula": "C12H8CuI2N2O4", "space_group": "P2_1/c", "property": "electric field gradients and quadrupole couplings", "method": {"name": "r²SCAN+rVV10", "program": "dft", "known_error": "In our tests on 74 crystals, none a known magnet or with a U, 83 quadrupole couplings lay typically 10% from the measured ones, but small ones can be far off, and in four salts with nearly degenerate d orbitals Fe's Mössbauer splittings were mostly 1.6 to 3 times too large."}, "notes": ["The gradients are for atoms at rest. Vzz is the tensor's principal value of largest size. A coupling is the size of eQVzz/h, for the isotope's tabulated quadrupole moment Q (Stone, IAEA, INDC(NDS)-0833, 2021). A site's number counts its element's sites in the structure's order.", "Spin–orbit coupling is left out, which can move the gradients at and beside I. In our tests it moved some heavy elements' by next to nothing, and Bi's in Bi₂Se₃ by over half.", "The gradients are those of the magnetic state, whose order, uneven filling of the orbitals or slight distortion can give a site a gradient or an asymmetry that the structure's symmetry forbids. Where it makes a site's atoms differ, the largest is given. An NQR line leaves out the hyperfine field of that order, which would split it.", "Our tests had no ²H, and no ¹⁴N in a molecule. Where water or a CH₃, NH₃ or NH₄ group turns, a measured coupling is an average, and can be far smaller.", "The remaining notes are on the crystal's structure and ground state.", "r²SCAN binds monovalent Cu in oxides too weakly against divalent Cu and the metal, by about 0.1 eV for each Cu atom in our test against measurement. So it makes Cu₂O unstable against CuO and Cu, though the real one is stable. r²SCAN binds monovalent Cu in halides too weakly against divalent Cu and the metal, by 0.3 to 0.5 eV for each Cu atom in our tests against measurement. So it makes the real CuCl, CuBr and CuI unstable, and halides with less Cu too stable.", "Without a U, the gap in r²SCAN+rVV10 of a compound with moments on an open d shell can be several times too narrow.", "r²SCAN+rVV10 can choose the wrong magnetic order, or give one to a crystal that really has none."], "caution": "Some of these results are doubtful; see the notes after them.", "values": {"sites": {"N": {"Vzz_1e21_V_per_m2": -5.95, "asymmetry": 0.19, "isotope": "14N", "quadrupole_coupling_size_MHz": 2.94, "highest_NQR_line_MHz": 2.35}, "H1": {"Vzz_1e21_V_per_m2": 2.9, "asymmetry": 0.05, "isotope": "2H", "quadrupole_coupling_size_MHz": 0.2, "highest_NQR_line_MHz": 0.153}, "H2": {"Vzz_1e21_V_per_m2": 2.77, "asymmetry": 0.08, "isotope": "2H", "quadrupole_coupling_size_MHz": 0.191, "highest_NQR_line_MHz": 0.147}, "H3": {"Vzz_1e21_V_per_m2": 2.73, "asymmetry": 0.07, "isotope": "2H", "quadrupole_coupling_size_MHz": 0.189, "highest_NQR_line_MHz": 0.145}, "H4": {"Vzz_1e21_V_per_m2": 2.84, "asymmetry": 0.04, "isotope": "2H", "quadrupole_coupling_size_MHz": 0.197, "highest_NQR_line_MHz": 0.149}, "Cu": {"Vzz_1e21_V_per_m2": -4.58, "asymmetry": 0.38, "Vzz_axis": "at 88° to its shortest bond (to O)", "isotope": "63Cu", "quadrupole_coupling_size_MHz": 24.3, "highest_NQR_line_MHz": 12.5}, "C1": {"Vzz_1e21_V_per_m2": 3.31, "asymmetry": 0.35}, "C2": {"Vzz_1e21_V_per_m2": 3.46, "asymmetry": 0.35}, "C3": {"Vzz_1e21_V_per_m2": 3.34, "asymmetry": 0.06}, "C4": {"Vzz_1e21_V_per_m2": 2.99, "asymmetry": 0.95}, "C5": {"Vzz_1e21_V_per_m2": 3.05, "asymmetry": 0.96}, "C6": {"Vzz_1e21_V_per_m2": 3.34, "asymmetry": 0.09}, "O1": {"Vzz_1e21_V_per_m2": 9.51, "asymmetry": 0.68, "isotope": "17O", "quadrupole_coupling_size_MHz": 5.89, "highest_NQR_line_MHz": 1.64}, "O2": {"Vzz_1e21_V_per_m2": -12.8, "asymmetry": 0.41, "isotope": "17O", "quadrupole_coupling_size_MHz": 7.93, "highest_NQR_line_MHz": 2.31}, "I": {"Vzz_1e21_V_per_m2": 134, "asymmetry": 0.02, "isotope": "127I", "quadrupole_coupling_size_MHz": 2235, "highest_NQR_line_MHz": 670}}}, "structure": {"cell": {"a": 5.562, "b": 12.616, "c": 11.995, "beta": 115.76}, "sites": [["N", "4e", 0.0526, 0.0949, 0.8828], ["H", "4e", 0.3171, 0.7309, 0.8753], ["H", "4e", 0.3458, 0.5863, 0.7399], ["H", "4e", 0.4567, 0.1111, 0.9956], ["H", "4e", 0.5202, 0.2533, 0.8674], ["Cu", "2a", 0, 0, 0], ["C", "4e", 0.1046, 0.246, 0.2364], ["C", "4e", 0.1281, 0.1552, 0.1612], ["C", "4e", 0.1412, 0.7056, 0.7949], ["C", "4e", 0.1589, 0.6261, 0.7196], ["C", "4e", 0.2916, 0.1389, 0.9119], ["C", "4e", 0.3252, 0.2184, 0.8405], ["O", "4e", 0.0901, 0.6249, 0.4276], ["O", "4e", 0.3484, 0.113, 0.186], ["I", "4e", 0.2013, 0.5439, 0.1007]], "relaxed_in": "r²SCAN+rVV10", "starting_structure": "a measured one from the Crystallography Open Database"}, "ground_state": {"method": "r²SCAN+rVV10", "program": "dft", "energy_above_hull_meV_per_atom": 254, "magnetic_order": "antiferromagnetic", "kind_of_order_is_decided_in_this_method": false}, "notes_on_the_results": {"notes": ["By Löwdin's projections, Cu's d orbitals hold 9.33 electrons, and dxy + dx²−y² − (dxz + dyz)/2 − dz² is −0.57, with z along the axis of Vzz. These counts move charge from anions to cations, so they compare only between sites with like neighbours, and to about 0.03 electron. A positive imbalance makes Vzz more positive, but uneven p orbitals, which aren't counted, often outweigh it.", "Where the asymmetry is near 1, Vzz's sign and axis say little.", "The remaining notes are on the crystal's structure and ground state.", "The magnetic order is undecided, since the lowest states are too close to rank with confidence."]}, "run_times": {"this_property": ["r²SCAN+rVV10 single point with electric field gradients (58 atoms, 63 k-points, spin-polarised): 2.6 min on 16 vCPUs (AMD EPYC).", "r²SCAN+rVV10 single point (58 atoms, 63 k-points, spin-polarised): 3.2 min on 16 vCPUs (AMD EPYC).", "Together these used 94 vCPU-minutes."]}}